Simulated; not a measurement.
{"formula": "Sr2CaAs2", "space_group": "Ibam", "property": "Seebeck coefficient against doping and temperature", "of": {"carriers": "holes"}, "method": {"name": "Boltzmann equation at a constant relaxation time, on HSE06's bands with spin–orbit coupling, as our own script fitted them to its levels and r²SCAN's", "program": "The DFT code and BoltzTraP2 26.3.1", "known_error": "In our only tests with gaps over 1 eV in r²SCAN, on three oxides and TiCoSb, whose gaps reach 2.2 eV, it fell short of all 14 measured coefficients, typically by a third."}, "notes": ["BoltzTraP2 interpolated the bands from 245 k-points that symmetry leaves distinct, and misses further points near the edges by about 1 meV.", "Each mass is that of one parabolic band with as many holes and the same conductivity or Seebeck coefficient.", "The values without an axis are for grains of all orientations side by side.", "While one sign of carrier conducts, the coefficient depends on how the relaxation time changes with energy, and not on its length. The second set of values has scattering in proportion to the density of states, which in doped crystals missed measurements by more, nearly always falling short, and sometimes had the wrong sign.", "Doping only moves the Fermi level in the static crystal's bands, which is crude at 10²¹ per cm³. Phonon drag and polarons are left out, and whether the crystal can be so doped or so heated isn't calculated.", "The remaining notes are on the crystal's structure and ground state.", "The gap in r²SCAN+rVV10 is typically 20 to 30% too narrow, by our tests."], "caution": "Some of these results are doubtful; see the notes after them.", "structure": {"cell": {"a": 7.843, "b": 12.168, "c": 6.66}, "sites": [["Sr", "8j", 0.1412, 0.3538, 0], ["Ca", "4a", 0, 0, 0.25], ["As", "8j", 0.2485, 0.1109, 0]], "relaxed_in": "r²SCAN+rVV10", "starting_structure": "a calculated one from the Alexandria database"}, "values": {"net_doping_per_cm3": [1e+18, 1e+19, 1e+20, 1e+21], "seebeck_coefficient_microvolt_per_K": {"300 K": [480, 286, 122, 59], "600 K": [599, 402, 221, 96], "900 K": [673, 475, 284, 122]}, "seebeck_coefficient_with_scattering_by_density_of_states_microvolt_per_K": {"300 K": [417, 224, 64, 11], "600 K": [514, 317, 134, 25], "900 K": [579, 381, 191, 45]}, "seebeck_coefficient_by_axis_microvolt_per_K": {"a": {"300 K": [503, 309, 142, 51], "600 K": [618, 421, 234, 95], "900 K": [685, 487, 294, 130]}, "b": {"300 K": [479, 284, 119, 53], "600 K": [592, 396, 214, 85], "900 K": [662, 464, 273, 109]}, "c": {"300 K": [481, 287, 124, 67], "600 K": [606, 410, 229, 109], "900 K": [685, 487, 297, 135]}}, "conductivity_over_relaxation_time_1e18_per_ohm_m_s": {"300 K": [0.047, 0.46, 4.0, 29], "600 K": [0.037, 0.37, 3.5, 27], "900 K": [0.031, 0.31, 3.0, 24]}, "conductivity_over_relaxation_time_by_axis_1e18_per_ohm_m_s": {"a": {"300 K": [0.0049, 0.049, 0.5, 4.1], "600 K": [0.0047, 0.047, 0.46, 3.8], "900 K": [0.0042, 0.042, 0.41, 3.4]}, "b": {"300 K": [0.079, 0.78, 6.7, 45], "600 K": [0.062, 0.61, 5.7, 41], "900 K": [0.049, 0.49, 4.6, 34]}, "c": {"300 K": [0.056, 0.55, 4.8, 38], "600 K": [0.046, 0.46, 4.3, 37], "900 K": [0.04, 0.39, 3.8, 33]}}, "undoped_seebeck_coefficient_microvolt_per_K": {"900 K": -431}, "undoped_seebeck_coefficient_with_scattering_by_density_of_states_microvolt_per_K": {"900 K": -875}, "undoped_seebeck_coefficient_by_axis_microvolt_per_K": {"a": {"900 K": -961}, "b": {"900 K": -11}, "c": {"900 K": -346}}, "undoped_conductivity_over_relaxation_time_1e18_per_ohm_m_s": {"900 K": 0.00021}, "undoped_conductivity_over_relaxation_time_by_axis_1e18_per_ohm_m_s": {"a": {"900 K": 0.00019}, "b": {"900 K": 0.0002}, "c": {"900 K": 0.00024}}, "undoped_carriers_of_each_sign_per_cm3": {"900 K": 1800000000000000.0}, "fermi_level_below_the_valence_band_top_eV": {"300 K": [-0.08, -0.02, 0.07, 0.25], "600 K": [-0.23, -0.11, 0.03, 0.23], "900 K": [-0.41, -0.23, -0.04, 0.2]}, "conductivity_mass_in_electron_masses": {"300 K": [0.6, 0.61, 0.71, 0.96], "600 K": [0.75, 0.76, 0.81, 1.0], "900 K": [0.91, 0.92, 0.95, 1.2]}, "seebeck_mass_in_electron_masses": {"300 K": [0.9, 0.91, 0.99, 2.0], "600 K": [1.1, 1.1, 1.2, 1.7], "900 K": [1.3, 1.3, 1.4, 1.5]}, "highest_power_factor_over_relaxation_time_1e10_W_per_m_K2_s": {"300 K": 10, "600 K": 26, "900 K": 37}, "doping_at_that_power_factor_per_cm3": {"300 K": 1e+21, "600 K": 7e+20, "900 K": 6e+20}, "seebeck_coefficient_at_that_power_factor_microvolt_per_K": {"300 K": 59, "600 K": 111, "900 K": 152}, "with_a_coefficient_of_at_least_100_microvolt_per_K": {"highest_power_factor_over_relaxation_time_1e10_W_per_m_K2_s": {"300 K": 6.0}, "doping_at_that_power_factor_per_cm3": {"300 K": 2e+20}, "seebeck_coefficient_at_that_power_factor_microvolt_per_K": {"300 K": 100}}, "gap_of_these_bands_eV": 1.62}, "ground_state": {"method": "r²SCAN+rVV10", "program": "dft", "energy_above_hull_meV_per_atom": 56, "magnetic_order": "none"}, "notes_on_the_results": {"notes": ["The bands are r²SCAN's, corrected by a fit to HSE06's own levels at 48 k-points. Near the edges the fit misses a point that is left out of it by about 9 meV, on average.", "The bands have a gap of 1.62 eV, against a gap of 1.49 eV in r²SCAN with spin–orbit coupling.", "Within 0.3 eV of their top, the valence bands have maxima at the zone-boundary point k = (0, 1, 0) (one valley) and at the zone-boundary point k = (0, 1, 0) (one valley, 0.21 eV lower). Here k is in the reciprocal axes of the conventional cell. Valleys with a barrier of under 15 meV between them count as one.", "The undoped values hang on the gap, and the coefficient above all on the assumption that electrons and holes have the same relaxation time. At 900 K they hold only for a perfect crystal, since a real one's defects can outnumber so few carriers. At 900 K the coefficient can be tens of μV/K off, since the sums count no state over 18 kT from the Fermi level. At 300 and 600 K the gap is too wide for the sums to give them.", "The highest power factor is sought among the dopings of 10¹⁷ to 10²¹ per cm³ that give the coefficient the carriers' own sign, and leave the Fermi level within 0.5 eV of the gap. At 300 K it is still rising at one of those limits. At 300 K its coefficient is under 100 μV/K in size, so the carriers' own conduction of heat would leave a poor thermoelectric.", "The remaining notes are on the crystal's structure and ground state.", "Learned potentials relaxed some other structures of this formula and put them higher, and DFT didn't calculate them, so one may still be lower."]}, "run_times": {"this_property": ["r²SCAN single point, 2 runs (10 atoms): 11 s (32 k-points) and 16 s (135 k-points) on 4 vCPUs (AMD EPYC).", "r²SCAN single point with band energies, 2 runs (10 atoms, 32 k-points): 15 s (bands at 14 k-points) and 26 s (bands at 58 k-points) on 4 vCPUs (AMD EPYC).", "r²SCAN+SOC single point with band energies, 5 runs (10 atoms, 32 k-points): from 10 s (bands at 6 k-points) to 46 s (bands at 117 k-points) on 16 vCPUs (AMD EPYC), summing to 2.4 min.", "Gaussian-process model of a hybrid's correction to the bands, 4 runs: 2 s each on 4 vCPUs (Intel Xeon), summing to 8 s.", "HSE06+SOC single point with band energies, 3 runs (10 atoms, 16 k-points, light settings): from 98 s (bands at 12 k-points) to 2.2 min (bands at 18 k-points) on 16 vCPUs (AMD EPYC), summing to 5.6 min.", "BoltzTraP2, band interpolation and Boltzmann transport (10 atoms, 13 bands, 245 irreducible k-points): 10 s on 4 vCPUs (Intel Xeon).", "BoltzTraP2, band interpolation and search for valleys (10 atoms, 13 bands, 245 irreducible k-points): 6 s on 4 vCPUs (Intel Xeon).", "Together these used 2.2 vCPU-hours."]}}